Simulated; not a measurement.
{"material": "amorphous La₅₂Al₄₈ oxynitride with 18% N", "nominal_atomic_percent": {"Al": 20.2, "La": 21.88, "N": 10.42, "O": 47.49}, "how_its_cells_were_made": "The learned potential PET-MAD-S 1.6 cooled 6 melts of about 101 atoms (starting temperature 3500 to 4100 K) at 77 to 90 K/ps, with its pressure corrected to DFT's, to 45% of their starting temperature, and then to 300 K in a few ps. VASP, in r²SCAN+rVV10 without spin, then relaxed each glass's atoms and volume at 0 K. Springs kept the hot anions from pairing. So fast a quench leaves more disorder than a real glass has, and the composition may really crystallise or unmix.", "cell": "Number 2 of 6. One cell's values scatter about the glass's.", "atoms_in_the_cell": {"Al": 21, "La": 22, "N": 11, "O": 48}, "structure": {"method": "A learned potential's quench, last relaxed in r²SCAN+rVV10 by our DFT code.", "cubic_cell_side_angstrom": 11.463, "positions_angstrom": {"Al": [[7.01, 9.88, 1.21], [1.22, 10.09, 3.79], [6.18, 4.05, 8.0], [9.87, 8.61, 3.03], [3.55, 5.07, 2.11], [1.18, 1.63, 2.98], [1.53, 2.07, 11.04], [4.69, 3.08, 10.77], [11.04, 0.0, 9.33], [9.29, 3.4, 8.32], [2.05, 9.02, 6.34], [6.1, 6.63, 9.43], [7.71, 4.36, 10.6], [8.87, 6.19, 8.37], [3.39, 0.17, 5.02], [6.28, 0.28, 3.66], [2.57, 8.39, 0.9], [10.8, 4.26, 10.21], [6.94, 6.91, 1.02], [4.12, 6.11, 10.98], [0.91, 4.01, 4.41]], "La": [[7.61, 6.52, 4.67], [4.86, 9.42, 10.38], [3.85, 3.3, 4.81], [0.43, 10.57, 0.74], [4.02, 6.75, 6.89], [6.63, 3.58, 2.19], [4.63, 8.48, 3.45], [10.07, 4.33, 2.4], [8.31, 0.98, 6.81], [1.46, 8.31, 9.27], [9.94, 9.17, 6.15], [8.38, 1.35, 11.18], [9.44, 0.56, 3.33], [3.74, 0.47, 1.6], [1.16, 6.89, 3.2], [0.05, 5.91, 6.74], [10.13, 7.38, 0.16], [2.69, 4.01, 8.55], [0.52, 1.3, 6.12], [5.76, 9.78, 6.74], [3.28, 0.36, 8.55], [8.29, 9.59, 9.47]], "N": [[1.92, 10.55, 5.38], [2.18, 4.63, 3.27], [4.97, 10.76, 4.53], [4.05, 4.52, 0.37], [3.22, 9.04, 7.83], [11.36, 2.59, 3.84], [10.29, 4.99, 8.51], [2.84, 1.36, 3.72], [3.34, 1.75, 10.64], [9.18, 3.3, 10.2], [7.26, 5.33, 9.02]], "O": [[7.82, 8.38, 0.62], [0.15, 0.93, 10.7], [10.85, 5.21, 0.21], [6.41, 7.1, 2.65], [7.39, 10.84, 2.6], [3.46, 1.3, 6.47], [0.96, 3.47, 10.09], [6.21, 8.2, 8.71], [4.93, 3.27, 9.0], [9.2, 7.5, 9.46], [8.86, 2.29, 1.78], [0.86, 0.12, 8.15], [10.2, 2.29, 7.31], [7.47, 1.11, 4.65], [5.73, 6.96, 11.16], [5.21, 9.64, 1.33], [0.41, 11.44, 3.01], [1.52, 1.65, 1.27], [4.47, 5.94, 9.2], [5.64, 7.73, 5.5], [8.15, 4.61, 3.57], [9.92, 9.83, 1.76], [2.34, 9.44, 2.51], [3.15, 7.56, 10.86], [7.08, 10.77, 11.14], [5.12, 4.59, 6.66], [11.38, 8.89, 4.0], [2.69, 10.01, 11.34], [10.98, 9.78, 10.01], [8.69, 8.61, 4.3], [9.3, 0.28, 9.16], [10.08, 6.95, 2.46], [0.83, 8.09, 0.72], [3.27, 6.94, 1.92], [5.4, 10.98, 8.7], [2.55, 7.66, 5.2], [9.06, 6.8, 6.7], [7.63, 3.1, 7.64], [0.51, 8.34, 7.04], [1.92, 6.09, 8.18], [7.82, 5.42, 0.58], [5.57, 1.5, 2.53], [10.08, 0.0, 5.56], [1.64, 3.81, 6.08], [11.26, 5.39, 4.49], [4.9, 4.63, 3.22], [6.51, 3.06, 11.17], [8.02, 10.06, 7.19]]}}, "density": {"method": "The volume that VASP's r²SCAN+rVV10 gave after the learned potential's quench.", "known_error": "It was 4% from the measured density (root mean square) in 45 oxide glasses and dense films.", "g_per_cm3": 5.01}, "thermal_conductivity": {"method": "Calculated by the harmonic theory of Allen and Feldman, in r²SCAN+rVV10 without spin, by our plane-wave PAW DFT code. That relaxed the cell's atoms again at its volume, to 0.003 eV/Å, and found its force constants by perturbation theory, at 500 eV and Γ. They were interpolated to 4×4×4 wavevectors, with the long-ranged forces of the Born charges. A mode's diffusivity sums its couplings to the others by the heat flux, and we gave that sum's delta function a Gaussian's standard deviation of 1.1 meV, which is four spacings of the lower half of the modes. The modes have Bose–Einstein statistics, and the structure is frozen at every temperature. Anharmonicity, the long free paths of sound waves, any electrons' heat and a film's interfaces are left out.", "known_error": "It usually reads low, and it failed its check on films. For about 55 bulk oxide glasses at room temperature, it gave a median 0.8 of the measured value, and 0.65 to 1.1 for eight in ten. About a quarter of those were measured as diffusivities, which we multiplied by our own heat capacities. For 19 oxide and nitride films the median was 0.8 too, but that range was 0.5 to 1.6, and it predicted the changes between one laboratory's films no better than assuming none. In–Zn and In–Ga–Zn oxides read 0.45 to 0.75, and no oxide of Hf or Zr could be checked. Other temperatures are nearly unchecked, and the cold values can be much lower still, as Si₃N₄'s was at 100 K.", "at_300_k_w_per_m_k": 0.727, "along_x_y_and_z_at_300_k_w_per_m_k": [0.748, 0.726, 0.707], "by_temperature_w_per_m_k": {"100 K": 0.362, "150 K": 0.501, "200 K": 0.603, "250 K": 0.676, "300 K": 0.727, "400 K": 0.791, "500 K": 0.827, "600 K": 0.848}}, "dielectric_response": {"method": "Perturbation theory in r²SCAN+rVV10 by our DFT code, on a shifted 2×2×2 mesh, with the ions' part from the harmonic modes at Γ. One soft mode can dominate that part in a cell.", "known_error": "These weren't themselves checked against measurements. In 356 oxide cells both constants were a median 2% above those of a method in VASP, whose static constant erred by about 25% against measured oxides. That one was 1.6 to 1.8 times too high for five of nine films with much La or Zr, and only 0.4 to 0.6 of the four highest measured constants, those of Nb₂O₅, SrTa₂O₆, LaLuO₃ and a bismuth borate.", "electronic_dielectric_constant": 3.98, "static_dielectric_constant": 18.3, "mean_born_charges_e": {"Al": 2.56, "La": 3.99, "N": -2.61, "O": -2.35}}, "run_times": ["r²SCAN+rVV10 relaxation, perturbation theory with a field and Allen–Feldman sums in our DFT code (102 atoms): 739 s on 16 vCPUs (AMD EPYC)."]}